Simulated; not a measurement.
{"formula": "MgIn9Ga2", "space_group": "P4/mmm", "property": "plasma frequency and Fermi velocity", "method": {"name": "r²SCAN", "program": "The DFT code and BoltzTraP2 26.3.1", "known_error": "In our tests on 28 metals, its plasma frequencies missed the measured ones by 13% in the median and were mostly too high, most of all in the magnets Fe and FeSn, at 1.7 and 2.6 times the measured."}, "notes": ["BoltzTraP2 interpolated the bands from 3045 irreducible k-points. The sums over the Fermi surface are at 300 K, without spin–orbit coupling. The plasma frequency is Drude's, unscreened. All electrons are taken to have one mean free path λ, which isn't calculated. Correlations that make electrons heavier are left out."], "structure": {"cell": {"a": 4.579, "c": 13.912}, "sites": [["Mg", "1a", 0, 0, 0], ["In", "1c", 0.5, 0.5, 0], ["In", "2e", 0, 0.5, 0.5], ["In", "2h", 0.5, 0.5, 0.3317], ["In", "4i", 0, 0.5, 0.1668], ["Ga", "2g", 0, 0, 0.3348]], "relaxed_in": "r²SCAN", "starting_structure": "a calculated one from the Alexandria database"}, "values": {"plasma_frequency_eV": 7.79, "rms_fermi_velocity_1e5_m_per_s": 11.9, "resistivity_times_mean_free_path_1e-16_ohm_m2": 10.3, "lowest_plasma_frequency_eV": 6.97, "highest_plasma_frequency_eV": 8.17, "resistivity_times_mean_free_path_along_best_axis_1e-16_ohm_m2": 9.41, "resistivity_times_mean_free_path_along_worst_axis_1e-16_ohm_m2": 12.6}, "ground_state": {"method": "r²SCAN", "program": "dft", "energy_above_hull_meV_per_atom": 71, "magnetic_order": "none"}, "notes_on_the_results": {"notes": ["The plasma frequency is 8.17 eV in the ab plane and 6.97 along c, with a root mean square of 7.79. On their own k-mesh, these sums have 0.40 states per eV and atom at the Fermi level.", "The resistivity times λ is 9.41 × 10⁻¹⁶ Ω m² in the ab plane and 12.6 along c, with a harmonic mean of 10.3."]}, "run_times": {"this_property": ["r²SCAN single point with band energies (12 atoms, 144 k-points, bands at 40 k-points): 25 s on 4 vCPUs (Intel Xeon).", "r²SCAN single point with band energies, 11 runs (12 atoms, 144 k-points): from 15 s (bands at 192 k-points) to 65 s (bands at 1,522 k-points) on 16 vCPUs, summing to 6.0 min.", "BoltzTraP2, band interpolation and Boltzmann transport, 6 runs (12 atoms): from 17 s (12 bands, 40 irreducible k-points) to 89 s (12 bands, 3,045 irreducible k-points) on 4 vCPUs (Intel Xeon), summing to 3.5 min.", "Together these used 1.9 vCPU-hours."]}}